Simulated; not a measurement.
{"formula": "CaCuNiF6", "space_group": "P4_2nm", "property": "relaxed structure and formation energy", "method": {"name": "r²SCAN+U (U = 2.4 eV on Ni)", "program": "dft", "known_error": "On oxides and halides with a U in our tests, it missed measured formation enthalpies by 0.03 eV per atom and volumes by 1% on average. Its competing phases and elements may have used any of our builds. Put on one zero, their energies agreed within 0.13 meV per atom in nine of ten, but about one magnetic run in fifty ended in another state."}, "notes": ["A learned potential took the relaxation's first steps, and DFT finished it. No distortion of lower symmetry was looked for, except any that an order of spins or orbitals brings, so the crystal may be unstable against one.", "The hull is built from a list of measured and predicted phases of these elements, in the same method. Most of those were relaxed by a learned potential and then loosely by DFT, which in a few left the potential's cell as it was.", "The energies of the metals with a U, and of O₂, F₂ and Cl₂, each have a shift that is fitted to measured formation enthalpies.", "In our tests on fluorides of Cr and Co, the method favoured the metal's higher valence by about 0.2 eV per metal atom, which bears on the energy above the hull.", "A label such as F1 counts that element's sites, in the structure's order.", "The formation energy is relative to fcc Ca, fcc Cu, Ni's fitted energy and F₂'s fitted energy.", "Our list of phases has no other structure of this formula, so none was compared.", "r²SCAN+U can choose the wrong magnetic order, or give one to a crystal that really has none."], "caution": "Some of these results are doubtful; see the notes after them.", "structure": {"cell": {"a": 4.802, "c": 9.795}, "sites": [["Ca", "2a", 0, 0, 0], ["Cu", "2a", 0, 0, 0.3305], ["Ni", "2a", 0, 0, 0.6673], ["F", "4c", 0.1801, 0.1801, 0.5055], ["F", "4c", 0.2159, 0.2159, 0.8205], ["F", "4c", 0.2101, 0.2101, 0.177]], "relaxed_in": "r²SCAN+U (U = 2.4 eV on Ni)", "before_relaxation": {"source": "a calculated one from the Alexandria database", "space_group": "P4_2nm", "cell": {"a": 4.889, "c": 9.832}, "sites": [["Ca", "2a", 0, 0, 0], ["Cu", "2a", 0, 0, 0.3314], ["Ni", "2a", 0, 0, 0.6669], ["F", "4c", 0.1796, 0.1796, 0.5026], ["F", "4c", 0.2073, 0.2073, 0.8202], ["F", "4c", 0.2077, 0.2077, 0.1775]]}}, "values": {"formation_energy_eV_per_atom": -2.739, "energy_above_hull_meV_per_atom": 79, "band_gap_eV": 0.98, "gap_is_direct": false, "least_direct_gap_eV": 1.02, "density_g_per_cm3": 4.06, "volume_Å3_per_atom": 12.55, "magnetic_order": "antiferromagnetic", "kind_of_order_is_decided_in_this_method": false, "net_moment_μB_per_formula_unit": 0.0, "dimensions_of_bonding": 3, "is_polar": true, "nearest_neighbours_Å": {"Cu–F": 1.93, "Ni–F": 1.97, "Ca–F": 2.17}, "neighbours": {"Ca": "6 F (2 at 2.17, 2 at 2.25 and 2 at 2.29 Å) [CaF₆ octahedron, angles 79 to 101°]", "Cu": "6 F (2 at 1.93, 2 at 2.07 and 2 at 2.11 Å) [CuF₆ octahedron, angles 71 to 101°]", "Ni": "6 F (2 at 1.97, 2 at 2.00 and 2 at 2.10 Å) [NiF₆ octahedron, angles 75 to 98°]", "F1": "1 Ni at 2.00 Å, 1 Cu at 2.11 Å and 1 Ca at 2.17 Å", "F2": "1 Cu at 1.93 Å, 1 Ni at 2.10 Å and 1 Ca at 2.29 Å", "F3": "1 Ni at 1.97 Å, 1 Cu at 2.07 Å and 1 Ca at 2.25 Å"}, "shortest_distances_of_other_pairs_Å": {"Ca–Cu": 3.24, "Ca–Ni": 3.26, "Cu–Ni": 3.3}, "lowest_mixture_of_other_formulas": [{"formula": "CaCuF4", "space_group": "I4/mcm", "share_of_atoms": 0.667, "formation_energy_eV_per_atom": -3.074, "structure_is_from": "the Materials Project"}, {"formula": "NiF2", "space_group": "P4_2/mnm", "share_of_atoms": 0.333, "formation_energy_eV_per_atom": -2.309, "structure_is_from": "the Materials Project"}], "energy_above_that_mixture_meV_per_atom": 79}, "notes_on_the_results": {"notes": ["Through its 6 F, Ca shares edges with 1 Cu and 1 Ni, and corners with 4 Cu and 4 Ni. Through its 6 F, Cu shares edges with 1 Ca and 1 Ni, and corners with 4 Ca and 4 Ni. Through its 6 F, Ni shares edges with 1 Ca and 1 Cu, and corners with 4 Ca and 4 Cu.", "The magnetic order is undecided, since the lowest states are too close to rank with confidence.", "Occupations of the d shells' natural orbitals, out of 1 for each spin, with U = 2.4 eV on Ni: Ni, majority 1.00 × 3, 0.99 × 2 and minority 1.00 × 3, 0.11, 0.09.", "The band gap is indirect, from X to M. The least direct gap lies at M.", "The crystal has moments on Cu, which has no U, and in our tests on such compounds the gap in r²SCAN+U was typically a third of HSE06's."]}, "run_times": {"relaxation_and_ground_state": ["The learned potential PET-OMat, first guess at the structure, which DFT may not use (18 atoms): 7 s on 4 vCPUs (AMD EPYC).", "r²SCAN+U single point, 13 runs: from 13 s (18 atoms, 75 k-points, light settings) to 38 s (36 atoms, 32 k-points, spin-polarised, light settings) on 4 vCPUs (AMD EPYC), summing to 5.9 min.", "r²SCAN+U single point, 8 runs (spin-polarised): from 13 s (18 atoms, 192 k-points) to 24 s (36 atoms, 32 k-points, light settings) on 16 vCPUs (AMD EPYC), summing to 2.6 min.", "r²SCAN+U relaxation, 4 runs (18 atoms, spin-polarised): from 15 s (72 k-points, 2 steps) to 22 s (75 k-points, 5 steps) on 16 vCPUs (AMD EPYC), summing to 72 s.", "r²SCAN+U single point with band energies, 2 runs (18 atoms, 192 k-points, spin-polarised): 34 s (bands at 73 k-points) and 45 s (bands at 126 k-points) on 16 vCPUs (AMD EPYC).", "Together these used 1.8 vCPU-hours."]}}